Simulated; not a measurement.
{"formula": "V3Ni4Pt4", "space_group": "Immm", "property": "magnetic ground state among collinear orders", "method": {"name": "r²SCAN", "program": "dft", "known_error": "On metals of V to Ni other than oxides and halides in our tests, it told rightly whether a magnet has a net moment or is an antiferromagnet in 82 of 96, made strong magnets' net moments 14% too large on average, and gave moments to 13 of 22 that have no magnetic order. Its competing phases and elements may have used any of our builds. Put on one zero, their energies agreed within 0.13 meV per atom in nine of ten, but about one magnetic run in fifty ended in another state."}, "notes": ["The moments are spins alone, and a site's is that within a sphere whose radius is about 0.4 of its atom's shortest bond.", "A label such as V1 counts that element's sites, in the structure's order.", "The values with spin–orbit coupling rest on a further run, with no atom moved and the spins started along c. All the others leave it out.", "Moments that are too large can reverse the polarisation's sign, as they do in iron.", "In our tests r²SCAN made most magnetic metals' net moments too large, a few by over half. A weak moment can be several times too large, and even a large one may not be real."], "caution": "Some of these results are doubtful; see the notes after them.", "structure": {"cell": {"a": 2.666, "b": 3.646, "c": 29.178}, "sites": [["V", "2a", 0, 0, 0], ["V", "4i", 0, 0, 0.3641], ["Ni", "4i", 0, 0, 0.0935], ["Ni", "4i", 0, 0, 0.2698], ["Pt", "4i", 0, 0, 0.1823], ["Pt", "4i", 0, 0, 0.4521]], "relaxed_in": "r²SCAN", "starting_structure": "a calculated one from the Alexandria database"}, "values": {"magnetic_order": "ferromagnetic", "kind_of_order_is_decided_in_this_method": false, "net_moment_μB_per_formula_unit": 1.53, "magnetisation_T": 0.13, "site_moments_μB": {"V1": -0.07, "Ni2": 0.71, "Pt1": 0.09}, "spin_polarisation_at_fermi_level_percent": -28, "with_spin_orbit": {"sizes_of_spin_moments_μB": {"Ni": {"from": 0.01, "to": 0.69}}, "net_spin_moment_μB_per_formula_unit": 1.36}, "without_it_on_the_same_k_points": {"sizes_of_spin_moments_μB": {"Ni": {"from": 0.01, "to": 0.71}}, "net_spin_moment_μB_per_formula_unit": 1.36}, "list_of_orders": [{"order": "spins opposed in none of the Ni2–Ni2 pairs at 2.54 Å and all at 13.43 Å", "energy_meV_per_magnetic_atom": -0.4}, {"order": "parallel spins", "energy_meV_per_magnetic_atom": 0}, {"order": "spins opposed in half of the Ni2–Ni2 pairs at 2.54 Å and all at 13.43 Å", "energy_meV_per_magnetic_atom": 9.0}, {"order": "spins opposed in half of the Ni2–Ni2 pairs at 2.54 Å and none at 13.43 Å", "energy_meV_per_magnetic_atom": 9.2}, {"order": "spins opposed in all of the Ni2–Ni2 pairs at 2.54 Å and none at 13.43 Å (0.3 μB on Ni)", "energy_meV_per_magnetic_atom": 26}]}, "ground_state": {"method": "r²SCAN", "program": "dft", "energy_above_hull_meV_per_atom": 51}, "notes_on_the_results": {"notes": ["By their coarse meshes of k-points, the list's energies can be several meV off.", "The polarisation is averaged over about 0.1 eV, and is negative since it favours the minority spin.", "The magnetic order is undecided, since the lowest states are too close to rank with confidence. One of them has opposed spins and no net moment, and the values are for another.", "No state is clearly lower than this one, of those found from 11 collinear starts. The list's distances and energies, per magnetic atom, are from rougher runs with fewer k-points, on the structure relaxed from parallel spins. With the full k-points, and relaxed only where that promised a gain, the best other state lies 0.2 meV per magnetic atom lower. That is so slight that parallel spins are shown by convention. The list leaves out further states, from +26 up. The atoms that count as magnetic here are half of the Ni."]}}